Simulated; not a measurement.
{"property": "adsorption energy", "adsorbate": "GeCl4", "adsorbate_name": "germanium tetrachloride", "adsorbate_formula": "Cl4Ge", "surface": "bare monoclinic ZrO₂(-111)", "series": ["Adsorption of the compounds MCl4 on bare monoclinic ZrO₂(-111), changing the central atom M", "Adsorption of GeCl4 on bare oxides, changing the oxide"], "definition": "The energy of the slab with one adsorbate, less those of the relaxed clean slab and the free adsorbate, so that a negative one means binding. It has no zero-point, thermal or spin–orbit term.", "method": "Plane-wave PAW DFT, with a dipole correction and Gaussian smearing of 0.01 eV, extrapolated to none. r²SCAN+rVV10 relaxed the slabs at a cutoff of 570 eV with the Γ point. rev-vdW-DF2, RPBE-D3, HSE06-D3 and ωB97M-V are self-consistent single points on those structures, at 510 eV (570 for ωB97M-V). D3 is the dftd3 library's, with zero damping for RPBE and Becke–Johnson damping for HSE06. The free adsorbate is in a box, at Γ. The DFT code's cutoffs are the middle of a smooth edge, and its single points have its search for lower electronic states. The slab's runs have no spin, and that with the adsorbate was tested for a magnetic state.", "slab": "The slab was cut from the bulk crystal, with 3 trilayers, of which the lowest is held. Its back is bare and relaxed. Its cell has 72 O and 36 Zr, and one adsorbate on one side, which is 0.75 per nm².", "search": "The learned potential PET-MAD with D3 and another learned potential proposed poses from 208 starts and 48 further moves. DFT took a few steps in 12 trials, and went on to relax 3. The search was for the whole molecule, and didn't look for its reactions, whose products may lie much lower. Starts were put in contact, so a barrier may lie between the gas and a structure here.", "known_errors": "Against 25 measured energies of small molecules on bare MgO, TiO₂ and ZnO, r²SCAN+rVV10 passed our check. It missed them by 0.12 eV on average (20% of their mean), always binding too strongly, and changes between like cases by 0.08 eV (23%). The other methods' errors in the energies were 9% in rev-vdW-DF2, 17% in RPBE-D3, 24% in HSE06-D3 and 19% in ωB97M-V. None of those adsorbates had Cl or Ge, so this case counts as unchecked. In 76 adsorptions of molecules on silicon and, less often, its oxide and nitride, mostly weak ones, the mean differences from our values corrected to CCSD(T) were 8% (0.05 eV) for r²SCAN+rVV10, 10% for rev-vdW-DF2, 12% for ωB97M-V, 15% for RPBE-D3 and 17% for HSE06-D3. In 70 random cases, two searches that were at least as thorough as this one differed by over 0.05 eV in five (by up to 1.2 eV, or about 50%), and in a sixth only one of them found a minimum with the molecule whole. So a lower structure is missed in a few per cent or more. In 25 cases, 1.3 to 2 times the area moved the energy by 0.02 eV on average (1%), and 0.19 at most. In 27 cases on nine crystalline faces, a slab half as thick again moved it by 0.01 eV on average (1%) and 0.08 at most, but on rutile TiO₂(110) the thickness moved it by up to 0.3 eV (12%).", "adsorption_energy_eV": {"r²SCAN+rVV10": -1.77, "rev-vdW-DF2": -1.42, "RPBE-D3": -1.15, "HSE06-D3": -2.01, "ωB97M-V": -1.87}, "agreement": "The 5 functionals agree on the sign. They span 0.86 eV, or 49% of r²SCAN+rVV10's value.", "lower_product_from_another_start": {"about": "So in r²SCAN+rVV10 the whole adsorbate is at best metastable. The barrier to this wasn't calculated and may be high, and other products may lie lower.", "binding": "It is split into Cl3Ge (bonded to the surface's O and Zr) and Cl (bonded to the surface's Zr). Within the adsorbate 1 Ge–Cl bond opened.", "energy_from_the_same_zero_eV": {"r²SCAN+rVV10": -2.49, "rev-vdW-DF2": -2.06, "RPBE-D3": -1.73, "HSE06-D3": -2.68, "ωB97M-V": -2.67}}, "log10_of_the_desorption_rate_per_s": {"about": "Only an estimate, which takes the binding energy for the barrier. Its prefactor of 1e16 per second is assumed, and could be off by two or three powers of ten. Each 0.1 eV of error in the energy is about another, and r²SCAN+rVV10 mostly binds too strongly, so the true rate is probably higher, and may lie outside the range. A reaction may come first.", "150 °C": {"r²SCAN+rVV10": -5, "range_over_the_functionals": [-8, 2]}, "300 °C": {"r²SCAN+rVV10": 0, "range_over_the_functionals": [-2, 6]}}, "in_r²SCAN+rVV10": {"geometry": {"about": "A bond here is a distance within 0.4 Å of the sum of two covalent radii, or 0.3 Å with H.", "binding": "3 of its Cl are each bonded to 1 Zr of the surface; its Ge is bonded to 1 O of the surface.", "bonds_to_the_surface": {"adsorbate Cl (which had bonds to 1 Ge) to surface Zr (which had bonds to 6 O)": {"ang": [2.61, 2.93, 2.98], "bond_index_ICOBI": [0.49, 0.23, 0.21]}, "adsorbate Ge (which had bonds to 4 Cl) to surface O (which had bonds to 2 Zr)": {"ang": [1.74], "bond_index_ICOBI": [0.84]}}, "height_of_its_lowest_Cl_over_the_outermost_O_ang": 1.49, "its_most_changed_bonds_free_and_adsorbed_ang": {"Ge–Cl": [[2.115, 2.495], [2.114, 2.313], [2.115, 2.224], [2.115, 2.13]]}, "largest_move_in_the_slab_but_for_H_ang": {"O": 0.4}, "shortest_distance_to_its_periodic_images_ang": 7.22}, "parts_of_the_energy_eV": {"straining_the_slab": 1.87, "straining_the_adsorbate": 2.99, "joining_the_two_in_those_shapes": -6.63}, "rVV10's_term_within_the_whole_eV": -0.55, "bader_charges_e": {"net_on_the_adsorbate's_atoms": -0.17, "at_its_closest_bonds_before_and_after": {"adsorbate Ge (which had bonds to 4 Cl)": [1.98, 2.09], "surface O (which had bonds to 2 Zr)": [-1.21, -1.29], "adsorbate Cl (which had bonds to 1 Ge)": [-0.49, -0.63], "surface Zr (which had bonds to 6 O)": [2.65, 2.67]}}, "dipole_of_the_free_adsorbate_debye": 0.0, "shift_of_the_vacuum_level_on_adsorption_eV": 0.56, "vibrations": {"about": "Harmonic and unscaled. The slab is fixed but for atoms bonded to the adsorbate (unless 6.5 or more times as heavy as their partner), so some modes are partly the slab's. The zero-point change is with all of it fixed. The adsorbed list has only modes with over 12% of their kinetic energy on the adsorbate, so it may lack the Ge–O stretching against the surface, in which mostly the slab's lighter atom moves. Modes against the surface are rough, and those under 100 cm⁻¹ aren't listed.", "free_per_cm": [450, 448, 448, 387, 168, 168, 168, 123, 123], "adsorbed_per_cm": [434, 408, 348, 296, 287, 277, 265, 233, 231, 225, 211, 201, 197, 191, 172, 162, 143, 127, 107], "change_of_zero_point_energy_on_adsorption_eV": 0.03}, "other_relaxed_structures": [{"binding": "2 of its Cl are each bonded to 1 Zr of the surface; its Ge is bonded to 1 O of the surface.", "closest_bonds": ["adsorbate Cl (which had bonds to 1 Ge) to surface Zr (which had bonds to 6 O), 2.71 Å", "adsorbate Ge (which had bonds to 4 Cl) to surface O (which had bonds to 2 Zr), 1.81 Å"], "energy_from_the_same_zero_eV": -1.66}], "structure": {"about": "In Å, from the slab's nearest atom, with z along the outward normal.", "cell_ang": [[11.97, 0.0, 0.0], [-4.981, 11.115, 0.0], [0.0, 0.0, 30.0]], "adsorbate": ["Ge 0.44 0.74 1.51", "Cl 0.29 -0.22 3.41", "Cl 0.67 2.95 1.41", "Cl -2.02 1.09 1.63", "Cl 2.75 0.57 1.54"], "nearest_atoms_of_the_slab": ["O 0.00 0.00 0.00", "Zr -2.01 0.84 -0.97", "O 2.62 -1.15 -0.72", "Zr 3.79 0.53 -1.19", "Zr 1.31 3.01 -1.50", "O -3.09 2.73 -0.63", "O -0.69 2.39 -1.27", "O 3.26 2.64 -0.77", "O 0.17 4.78 -1.24", "O -3.11 -1.12 -0.66", "Zr 0.82 -1.03 -1.69", "O 1.75 0.98 -2.03", "O 5.07 -1.23 -0.95"]}}, "orbital_levels_from_the_vacuum_eV": {"about": "A thin slab's edges differ from a thick crystal's, and may be those of either face. An empty level within 1.2 eV of the vacuum is left out.", "r²SCAN+rVV10": {"clean_slab_over_the_whole_zone": {"highest_filled": -6.85, "lowest_empty": -2.74}, "free_adsorbate": {"highest_filled": -8.57, "lowest_empty": -3.28}, "with_the_adsorbate_on_the_mesh": {"highest_filled": -7.44, "lowest_empty": -3.87, "shares_of_those_on_the_adsorbate": [0.0, 0.8]}}, "HSE06": {"clean_slab_over_the_whole_zone": {"highest_filled": -7.54, "lowest_empty": -2.34}, "free_adsorbate": {"highest_filled": -9.27, "lowest_empty": -2.94}, "with_the_adsorbate_on_the_mesh": {"highest_filled": -8.14, "lowest_empty": -3.49, "shares_of_those_on_the_adsorbate": [0.0, 0.8]}}}, "runs_below": "They are those on the slab with its adsorbate, and any that ran out of memory. The references' had like inputs, and are left out with their warnings. The first steps were stopped after six on purpose, which the DFT code can call a failure.", "run_times": ["relaxations with a learned potential, and not DFT (113 atoms): 38 s on one shared H100.", "search for poses with the learned potential PET-MAD-S 1.6.0 and D3 (113 atoms): 1,190 s on 16 vCPUs (AMD EPYC).", "r²SCAN+rVV10 first steps from several poses in the DFT code, 4 runs (113 atoms): 174 to 844 s each on 8 vCPUs (AMD EPYC, Intel Xeon).", "r²SCAN+rVV10 relaxation, 3 runs (113 atoms): 108 to 234 s each on 8 vCPUs (AMD EPYC, Intel Xeon).", "r²SCAN+rVV10 forces at displaced structures, for vibrations, in the DFT code (113 atoms): 5,568 s on 8 vCPUs (Intel Xeon).", "r²SCAN+rVV10 single point, 3 runs (113 atoms): 330 to 487 s each on 8 vCPUs (Intel Xeon).", "rev-vdW-DF2 and RPBE single points, 2 runs (113 atoms): 50 to 68 s each on 8 vCPUs (AMD EPYC, Intel Xeon).", "HSE06 single point, 2 runs (113 atoms): 570 to 890 s each on 8 vCPUs (AMD EPYC, Intel Xeon).", "run in the DFT code that needed more memory, 2 runs: 985 to 999 s each on 8 vCPUs (AMD EPYC).", "ωB97M-V single point, 2 runs (113 atoms): 1,294 to 1,408 s each on 16 vCPUs (AMD EPYC)."]}